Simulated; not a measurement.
{"formula": "C2H6N2O", "space_group": "P2_12_12_1", "property": "relaxed structure and formation energy", "method": {"name": "r²SCAN+rVV10", "program": "dft", "known_error": "On molecular and organic crystals with hydrogen in our tests, none with a Hubbard U, it put 14 formation energies 0.1 eV per atom below their measured enthalpies, and made volumes 5% too small, on average. Its competing phases and elements may have used any of our builds. Put on one zero, their energies agreed within 0.13 meV per atom in nine of ten, but about one magnetic run in fifty ended in another state."}, "notes": ["A learned potential took the relaxation's first steps, and DFT finished it. No distortion of lower symmetry was looked for, except any that an order of spins or orbitals brings, so the crystal may be unstable against one.", "The hull is built from a list of measured and predicted phases of these elements, in the same method. Most of those were relaxed by a learned potential and then loosely by DFT, which in a few left the potential's cell as it was.", "The formation energy leaves out zero-point energy, which matters with so much hydrogen, and in our tests those of compounds rich in N–H bonds lay 0.06 to 0.19 eV per atom below their measured enthalpies.", "The cohesive energy is relative to free atoms, and not to free molecules.", "An organic compound can lie far above the hull and still keep, since its bonds change only over high barriers.", "The groups are judged by their atoms' distances, and leave out bonds to metals.", "A label such as C1 counts that element's sites, in the structure's order.", "The formation energy is relative to graphite, H₂ molecules, O₂ molecules and N₂ molecules.", "Another structure of this formula may hold other molecules, as an isomer does, and then isn't a form of the same compound.", "In a crystal of molecules, the gap in r²SCAN+rVV10 was typically 35 to 45% narrower than by G₀W₀ in our tests."], "structure": {"cell": {"a": 6.594, "b": 6.527, "c": 8.564}, "sites": [["C", "4a", 0.1381, 0.1541, 0.3169], ["C", "4a", 0.1878, 0.5173, 0.8323], ["H", "4a", 0.0151, 0.1941, 0.2366], ["H", "4a", 0.0637, 0.2349, 0.8707], ["H", "4a", 0.0818, 0.0409, 0.3995], ["H", "4a", 0.1527, 0.3594, 0.5119], ["H", "4a", 0.2103, 0.3365, 0.026], ["H", "4a", 0.2375, 0.9148, 0.7514], ["O", "4a", 0.125, 0.5355, 0.6944], ["N", "4a", 0.1556, 0.3452, 0.9156], ["N", "4a", 0.209, 0.3306, 0.4036]], "relaxed_in": "r²SCAN+rVV10", "before_relaxation": {"source": "a measured one from the Crystallography Open Database", "space_group": "P2_12_12_1", "cell": {"a": 6.741, "b": 6.743, "c": 8.58}, "sites": [["C", "4a", 0.1426, 0.1588, 0.3275], ["C", "4a", 0.1919, 0.5195, 0.8308], ["H", "4a", 0.0367, 0.184, 0.2373], ["H", "4a", 0.0681, 0.2476, 0.8601], ["H", "4a", 0.0843, 0.062, 0.4146], ["H", "4a", 0.1453, 0.3781, 0.5104], ["H", "4a", 0.2176, 0.3367, 0.0169], ["H", "4a", 0.2294, 0.9125, 0.7807], ["O", "4a", 0.1252, 0.5468, 0.6958], ["N", "4a", 0.1601, 0.3482, 0.9086], ["N", "4a", 0.2009, 0.3404, 0.4052]]}}, "values": {"formation_energy_eV_per_atom": -0.432, "energy_above_hull_meV_per_atom": 66, "cohesive_energy_eV_per_atom": 4.24, "band_gap_eV": 5.51, "gap_is_direct": true, "least_direct_gap_eV": 5.51, "density_g_per_cm3": 1.33, "volume_Å3_per_atom": 8.38, "magnetic_order": "none", "covalent_groups_of_non_metals_per_formula_unit": {"C2H6N2O": 1}, "dimensions_of_bonding": 0, "is_polar": false, "nearest_neighbours_Å": {"H–N": 1.01, "C–H": 1.09, "C–O": 1.26}, "neighbours": {"C1": "3 H at 1.09 Å and 1 N at 1.45 Å", "C2": "1 O at 1.26 Å and 2 N at 1.35 Å", "H1, H3 and H6": "1 C at 1.09 Å", "H2, H4 and H5": "1 N at 1.01 to 1.02 Å, facing 1 O at 1.89 to 1.99 Å (N–H···O 148 to 174°)", "O": "1 C at 1.26 Å", "N1": "2 H at 1.01 and 1.02 Å (122° apart) and 1 C at 1.35 Å", "N2": "1 H at 1.02 Å and 2 C at 1.35 and 1.45 Å (C–N–C 121°)"}, "lowest_mixture_of_other_formulas": [{"formula": "NH4CH2O2N", "space_group": "Ibam", "share_of_atoms": 0.5, "formation_energy_eV_per_atom": -0.731, "structure_is_from": "the Materials Project"}, {"formula": "NH3", "space_group": "P2_13", "share_of_atoms": 0.364, "formation_energy_eV_per_atom": -0.365, "structure_is_from": "the Materials Project"}, {"formula": "C", "share_of_atoms": 0.136}], "energy_above_that_mixture_meV_per_atom": 66}, "measured": ["Measured at 8 K: a = 6.741 Å, b = 6.743 Å and c = 8.580 Å (Chęcińska et al., CrystEngComm, 2012; COD 7209247). The relaxed volume is 5.5% smaller. In the measured cell, the relaxed fractional coordinates put every atom but H within 0.11 Å of its measured place, and every H within 0.26 Å. A measured place of H is often rough, above all where it was found with X-rays, which hardly see H and put it too near the atom that it is bonded to.", "Measured: volume 8.86 Å³/atom (8 K, diffraction).", "Measured: volume 8.53 Å³/atom (130 K, diffraction)."], "notes_on_the_results": {"notes": ["Its volume ends 5% smaller than in the measured structure from which it began. The calculation leaves out thermal and zero-point expansion.", "The strongest bonds, judged by their lengths, form separate C₂H₆ON₂ groups, and the shortest contact between those is H–O at 1.89 Å. Between atoms other than H it is O–N at 2.88 Å.", "Another structure of this formula, in space group P2_1/c, lies 3 meV per atom below the crystal, which counts as a tie, and its volume is about 9% smaller.", "The relaxed crystal is itself among the listed phases, and the Materials Project or the COD lists a sample in its space group.", "No moments survive from a start with parallel spins.", "The band gap is direct, at Γ."]}, "run_times": {"relaxation_and_ground_state": ["The learned potential PET-MAD, first guess at the structure, which DFT may not use (44 atoms): 19 s on 4 vCPUs (AMD EPYC).", "r²SCAN+rVV10 single point (44 atoms, 36 k-points, spin-polarised): 20 s on 16 vCPUs (Intel Xeon).", "r²SCAN+rVV10 relaxation, 2 runs (44 atoms): 21 s (96 k-points, 2 steps) and 30 s (36 k-points, 13 steps) on 16 vCPUs (Intel Xeon).", "r²SCAN+rVV10 single point with band energies, 2 runs (44 atoms, 36 k-points): 10 s (bands at 4 k-points) and 27 s (bands at 66 k-points) on 16 vCPUs (Intel Xeon).", "Together these used 30 vCPU-minutes."]}}